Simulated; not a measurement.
{"material": "amorphous Zr₀.₉Hf₀.₁O₂ on monolayer MoTe₂", "family": "amorphous insulators on monolayer channels", "design": {"channel": "MoTe2", "host": "Zr", "guest": "Hf", "share": 0.1, "nitrogen": 0}, "what": "one periodic stack of amorphous Zr₀.₉Hf₀.₁O₂ and monolayer MoTe₂, with two interfaces", "formula": "Hf5Mo12Zr41H8O96Te24", "method": "A stack is periodic, with one perfect trigonal prismatic sheet of 12 formula units between the two faces of a film of the insulator. The film was melted and quenched alone by the learned potential PET-MAD, with every mass set to 25 u, and four hydrogens on each face, which extra anions balance (two H₂O in an oxide). Restraints kept it within 21 Å, the anions apart, and each hydrogen on an anion near its face. That potential, with D3's dispersion, laid the sheet on the film and set the stack's height. Then r²SCAN+rVV10 relaxed its atoms for up to about eight steps at Γ, and r²SCAN at one other k-point lined up the sheet and the film's middle by the potentials at their atoms. The insulator's edges are medians over 6 cells of the glass alone, which PET-MAD quenched and r²SCAN relaxed. They are from PBE0 with 1/ε∞ of exact exchange, in one snapshot of PET-MAD's zero-point and 300 K vibrations. The sheet is cut from the 2H crystal, as r²SCAN+rVV10 relaxes that. Its edges are the free sheet's in HSE06, each moved as spin–orbit coupling moves r²SCAN's. The code is our DFT code, but for the crystal, the spin–orbit shifts and the glass's ε∞, which are VASP's.", "check_against_measurements": {"summary": "This method failed its check, against 20 barriers for holes by photoemission on MoS₂ and WS₂ of one or more layers. A change of insulator was 1.31 eV off (root mean square), where 0.5 was allowed and predicting no change gives 1.28. The values were 1.0 eV off, and the worst, one each of TiO₂ and ZnO, 2.5 eV. Three changes of channel on silica were 0.95 eV off, against 0.57. Six conduction edges by internal photoemission were from 0.4 eV too low to 1.4 eV too high. These figures are from before hydrogen was tethered to the anions in the melt. The channel's gap, which the barrier for electrons subtracts, is unchecked, as are the density, the permittivity and the bonds.", "properties": {}}, "caveats": ["The barriers rest on the dipoles of the film's faces, which the potential and the assumed amount of hydrogen set, and the standard errors leave that out. The potential feels no long-range field, and nothing keeps a film unpolarised. So a stack's barriers are for the film's middle, between faces whose own can differ by 2 eV. An insulator that is grown on a sheet may meet it quite differently, and its screening of the sheet's gap isn't included.", "A stack has a gap if r²SCAN gives it over 0.3 eV at its one k-point. The others are averaged in, and the mean is unsound if they are the majority.", "By our own rule, a cell is partly crystallised if its cations' strongest Bragg peak is over half a perfect crystal's. Glassy ones have 0.15 to 0.4 of it, and some lie between.", "The hybrid's gaps of these glasses can miss those of real films by about 2 eV either way. Silica's is 9.9 eV against a measured 8.9 (Afanas'ev and Stesmans, 2000).", "The quick quench leaves defects in some films, such as molecules of water, or silicon with under four anions."], "this_stack": {"electron_barrier_ev": 1.116, "hole_barrier_ev": 3.086, "r2scan_gap_at_one_k_point_ev": 1.517}, "mean_of_all_stacks": {"electron_barrier_ev": 1.371, "hole_barrier_ev": 2.832, "percent_with_a_gap": 100.0}, "partly_crystallised": false, "strongest_bragg_peak_of_the_cations": 0.357, "closest_pair_across_without_hydrogen": {"atoms": "Te–O", "angstrom": 2.93}, "hydrogens_on_no_anion": 0, "oxygens_with_two_or_more_hydrogens": 1, "quench_ps": 14.7, "structure_from_learned_potential": {"lattice_angstrom": [[12.271, 0.0, 0.0], [-6.135, 10.627, 0.0], [0.0, 0.0, 24.93]], "sites_fractional": [["Mo", 0.1838, 0.6828, 0.0744], ["Te", 0.8532, 0.3502, 0.0067], ["Te", 0.8515, 0.3493, 0.1475], ["Mo", 0.3502, 0.0156, 0.0743], ["Te", 0.0162, 0.6812, 0.0023], ["Te", 0.0187, 0.6844, 0.1471], ["Mo", 0.1833, 0.1821, 0.0742], ["Te", 0.85, 0.8482, 0.0022], ["Te", 0.8506, 0.849, 0.1461], ["Mo", 0.3505, 0.5168, 0.074], ["Te", 0.0168, 0.1835, 0.0028], ["Te", 0.0151, 0.1809, 0.1458], ["Mo", 0.5172, 0.8497, 0.0741], ["Te", 0.1834, 0.5159, 0.0018], ["Te", 0.186, 0.5178, 0.1471], ["Mo", 0.5172, 0.349, 0.0748], ["Te", 0.1835, 0.0155, 0.002], ["Te", 0.1831, 0.015, 0.146], ["Mo", 0.6839, 0.6819, 0.0742], ["Te", 0.3508, 0.349, 0.0024], ["Te", 0.3499, 0.3498, 0.1459], ["Mo", 0.8492, 0.0152, 0.074], ["Te", 0.5175, 0.6827, 0.0019], ["Te", 0.5174, 0.6828, 0.1458], ["Mo", 0.683, 0.1817, 0.0759], ["Te", 0.3504, 0.8491, 0.002], ["Te", 0.3506, 0.8494, 0.1463], ["Mo", 0.8516, 0.5175, 0.0761], ["Te", 0.5179, 0.1826, 0.0032], ["Te", 0.5156, 0.1821, 0.1471], ["Mo", 0.017, 0.8487, 0.0741], ["Te", 0.6848, 0.5141, 0.0027], ["Te", 0.6831, 0.5161, 0.1471], ["Mo", 0.0204, 0.3513, 0.0758], ["Te", 0.6835, 0.0178, 0.002], ["Te", 0.6835, 0.0145, 0.1467], ["Hf", 0.7318, 0.5423, 0.6549], ["O", 0.5641, 0.6171, 0.7874], ["Zr", 0.3801, 0.5297, 0.4641], ["O", 0.8843, 0.7574, 0.5161], ["Zr", 0.3419, 0.6534, 0.5727], ["Zr", 0.7211, 0.3396, 0.3835], ["O", 0.454, 0.1902, 0.6721], ["O", 0.5311, 0.1962, 0.3725], ["O", 0.3034, 0.636, 0.4872], ["O", 0.7738, 0.4992, 0.7305], ["O", 0.375, 0.5449, 0.6408], ["Zr", 0.9271, 0.9151, 0.3864], ["O", 0.652, 0.4871, 0.4871], ["Zr", 0.1043, 0.6053, 0.8488], ["O", 0.0005, 0.1927, 0.8114], ["O", 0.0918, 0.3106, 0.3277], ["O", 0.3928, 0.7036, 0.7356], ["O", 0.9067, 0.3469, 0.7893], ["O", 0.1994, 0.326, 0.5669], ["O", 0.5174, 0.0272, 0.632], ["O", 0.3439, 0.4024, 0.7645], ["Hf", 0.1427, 0.1627, 0.323], ["O", 0.1885, 0.4627, 0.7177], ["O", 0.1385, 0.1501, 0.2447], ["Zr", 0.5225, 0.138, 0.7793], ["O", 0.046, 0.637, 0.4688], ["Zr", 0.466, 0.9915, 0.5515], ["O", 0.1666, 0.1799, 0.7606], ["O", 0.0145, 0.5624, 0.7027], ["O", 0.6598, 0.9491, 0.7571], ["O", 0.6765, 0.2533, 0.4554], ["O", 0.5692, 0.6974, 0.4478], ["Zr", 0.1686, 0.3772, 0.6413], ["Zr", 0.6576, 0.5851, 0.4149], ["O", 0.0661, 0.175, 0.6407], ["O", 0.9651, 0.0968, 0.364], ["Zr", 0.0765, 0.2619, 0.5033], ["Zr", 0.622, 0.2355, 0.6369], ["Zr", 0.3324, 0.9902, 0.6732], ["O", 0.8437, 0.9457, 0.4533], ["O", 0.1895, 0.7353, 0.3843], ["Zr", 0.7139, 0.8083, 0.7715], ["O", 0.4258, 0.5394, 0.5415], ["O", 0.6486, 0.0416, 0.5086], ["O", 0.0578, 0.8784, 0.759], ["O", 0.2103, 0.3763, 0.4523], ["Zr", 0.233, 0.913, 0.8151], ["Zr", 0.8185, 0.3849, 0.8523], ["O", 0.0015, 0.3601, 0.5403], ["O", 0.9414, 0.4265, 0.3745], ["O", 0.3264, 0.9613, 0.4104], ["O", 0.9888, 0.3486, 0.6501], ["O", 0.1885, 0.501, 0.8289], ["Zr", 0.4405, 0.5713, 0.723], ["Zr", 0.1604, 0.3558, 0.7851], ["O", 0.6057, 0.3958, 0.6018], ["O", 0.3214, 0.3064, 0.3185], ["O", 0.6972, 0.4469, 0.8436], ["O", 0.8296, 0.553, 0.4189], ["O", 0.6834, 0.2385, 0.7135], ["O", 0.7804, 0.7424, 0.3758], ["Zr", 0.6525, 0.887, 0.464], ["O", 0.8302, 0.4176, 0.5319], ["O", 0.1928, 0.8927, 0.4988], ["O", 0.7234, 0.2644, 0.913], ["Zr", 0.2564, 0.7839, 0.4624], ["O", 0.2038, 0.0739, 0.6679], ["O", 0.3916, 0.2818, 0.56], ["O", 0.4654, 0.9863, 0.7314], ["O", 0.7159, 0.854, 0.5374], ["O", 0.0541, 0.963, 0.3216], ["O", 0.0707, 0.9129, 0.4215], ["O", 0.1744, 0.5546, 0.614], ["O", 0.4075, 0.0253, 0.8383], ["O", 0.8088, 0.4223, 0.6404], ["O", 0.1766, 0.7403, 0.7691], ["O", 0.0076, 0.7222, 0.331], ["O", 0.914, 0.1121, 0.5482], ["Zr", 0.2121, 0.6562, 0.7061], ["Zr", 0.8081, 0.117, 0.7874], ["O", 0.5993, 0.199, 0.5557], ["O", 0.3144, 0.317, 0.654], ["O", 0.3281, 0.8086, 0.6647], ["O", 0.4454, 0.8858, 0.4759], ["Zr", 0.8724, 0.1164, 0.6342], ["O", 0.9738, 0.4784, 0.8974], ["O", 0.1357, 0.8395, 0.6589], ["Zr", 0.339, 0.2351, 0.7258], ["Zr", 0.2123, 0.1591, 0.5944], ["Zr", 0.6754, 0.8001, 0.6142], ["O", 0.7995, 0.6993, 0.7773], ["O", 0.6285, 0.4364, 0.362], ["Zr", 0.9561, 0.6811, 0.7473], ["O", 0.9976, 0.6418, 0.573], ["O", 0.8362, 0.962, 0.82], ["Hf", 0.4661, 0.4509, 0.6053], ["O", 0.6251, 0.9771, 0.4028], ["Hf", 0.006, 0.604, 0.391], ["O", 0.6851, 0.1691, 0.8178], ["O", 0.13, 0.1126, 0.5067], ["Zr", 0.4323, 0.303, 0.3737], ["O", 0.0708, 0.9546, 0.5838], ["O", 0.7601, 0.2139, 0.3493], ["Zr", 0.8736, 0.3613, 0.7115], ["O", 0.8663, 0.1784, 0.7136], ["O", 0.5022, 0.7934, 0.6012], ["O", 0.2509, 0.1152, 0.3783], ["O", 0.2865, 0.9531, 0.2878], ["O", 0.1891, 0.7816, 0.8735], ["Zr", 0.6399, 0.4977, 0.7808], ["Zr", 0.871, 0.5914, 0.5029], ["Zr", 0.5283, 0.0589, 0.4257], ["Zr", 0.0161, 0.0242, 0.7916], ["O", 0.9124, 0.2286, 0.4533], ["O", 0.5585, 0.4891, 0.6934], ["Zr", 0.792, 0.2251, 0.5206], ["O", 0.4013, 0.2608, 0.4544], ["Zr", 0.9696, 0.4666, 0.5926], ["O", 0.8839, 0.7167, 0.671], ["O", 0.4655, 0.4794, 0.4043], ["Zr", 0.2519, 0.0653, 0.4588], ["Zr", 0.5292, 0.8864, 0.6906], ["Zr", 0.0114, 0.9163, 0.6688], ["O", 0.1256, 0.9897, 0.8513], ["O", 0.9073, 0.9525, 0.7241], ["O", 0.5908, 0.7976, 0.8466], ["O", 0.6108, 0.7497, 0.6973], ["O", 0.3129, 0.0587, 0.7521], ["O", 0.5022, 0.2974, 0.7737], ["O", 0.4319, 0.0952, 0.4926], ["Zr", 0.9228, 0.2411, 0.3742], ["Zr", 0.1808, 0.9076, 0.3506], ["Hf", 0.5378, 0.3006, 0.5138], ["O", 0.2891, 0.7899, 0.5552], ["O", 0.7821, 0.2051, 0.6024], ["O", 0.8697, 0.9212, 0.6172], ["O", 0.948, 0.5834, 0.813], ["Zr", 0.9132, 0.9359, 0.5321], ["O", 0.3153, 0.009, 0.5895], ["O", 0.647, 0.6214, 0.6074], ["O", 0.6994, 0.9685, 0.649], ["Zr", 0.1437, 0.8292, 0.5765], ["H", 0.2068, 0.2255, 0.2294], ["H", 0.1571, 0.3944, 0.3193], ["H", 0.3449, 0.003, 0.2605], ["H", 0.9369, 0.7244, 0.3155], ["H", 0.5123, 0.7197, 0.8422], ["H", 0.654, 0.1872, 0.8996], ["H", 0.1434, 0.0166, 0.8882], ["H", 0.5711, 0.8644, 0.8441]]}, "structure_after_r2scan": {"lattice_angstrom": [[12.271, 0.0, 0.0], [-6.135, 10.627, 0.0], [0.0, 0.0, 24.93]], "sites_fractional": [["Mo", 0.1626, 0.7209, 0.072], ["Te", 0.828, 0.3897, 0.0025], ["Te", 0.8316, 0.388, 0.1441], ["Mo", 0.335, 0.057, 0.0706], ["Te", 0.9969, 0.7191, 0.9988], ["Te", 0.9991, 0.723, 0.1455], ["Mo", 0.1621, 0.2194, 0.0714], ["Te", 0.8307, 0.8875, 0.0002], ["Te", 0.8331, 0.8888, 0.1436], ["Mo", 0.3331, 0.5561, 0.0727], ["Te", 0.9977, 0.2217, 0.9984], ["Te", 0.9975, 0.2223, 0.1439], ["Mo", 0.4977, 0.8843, 0.0733], ["Te", 0.167, 0.5559, 0.0003], ["Te", 0.1637, 0.5541, 0.1438], ["Mo", 0.4996, 0.3861, 0.0722], ["Te", 0.165, 0.0537, 0.9993], ["Te", 0.1662, 0.0523, 0.142], ["Mo", 0.6627, 0.7206, 0.0727], ["Te", 0.3323, 0.3879, 0.0006], ["Te", 0.3306, 0.3857, 0.1434], ["Mo", 0.8327, 0.0565, 0.0718], ["Te", 0.4979, 0.7207, 0.9999], ["Te", 0.4978, 0.7198, 0.146], ["Mo", 0.6616, 0.2193, 0.0728], ["Te", 0.3327, 0.8868, 0.0001], ["Te", 0.3309, 0.8887, 0.1432], ["Mo", 0.8324, 0.5587, 0.0736], ["Te", 0.5011, 0.2225, 0.9982], ["Te", 0.497, 0.22, 0.145], ["Mo", 0.9986, 0.8853, 0.0712], ["Te", 0.6653, 0.5555, 0.0005], ["Te", 0.6636, 0.5546, 0.1451], ["Mo", 0.9982, 0.3877, 0.0712], ["Te", 0.6619, 0.0515, 0.0012], ["Te", 0.6652, 0.0536, 0.1447], ["Hf", 0.7352, 0.5336, 0.6548], ["O", 0.57, 0.6039, 0.7875], ["Zr", 0.3816, 0.521, 0.464], ["O", 0.8862, 0.7493, 0.5161], ["Zr", 0.3456, 0.6441, 0.5731], ["Zr", 0.723, 0.3342, 0.384], ["O", 0.4563, 0.1825, 0.6709], ["O", 0.532, 0.1894, 0.3738], ["O", 0.3068, 0.6294, 0.4873], ["O", 0.7799, 0.4906, 0.7299], ["O", 0.3775, 0.5332, 0.6411], ["Zr", 0.9296, 0.9074, 0.386], ["O", 0.654, 0.4789, 0.4874], ["Zr", 0.1165, 0.6018, 0.8474], ["O", 0.0033, 0.1806, 0.8106], ["O", 0.0918, 0.3062, 0.3331], ["O", 0.3971, 0.6924, 0.7334], ["O", 0.9196, 0.3402, 0.7879], ["O", 0.2017, 0.3157, 0.5673], ["O", 0.5202, 0.0185, 0.6315], ["O", 0.3456, 0.3929, 0.7638], ["Hf", 0.1412, 0.1583, 0.3229], ["O", 0.1855, 0.4495, 0.7178], ["O", 0.1192, 0.154, 0.2458], ["Zr", 0.5275, 0.1316, 0.781], ["O", 0.0484, 0.6288, 0.469], ["Zr", 0.4691, 0.9836, 0.5512], ["O", 0.1708, 0.1704, 0.7611], ["O", 0.0184, 0.5533, 0.6991], ["O", 0.6626, 0.9325, 0.7592], ["O", 0.6779, 0.2471, 0.4562], ["O", 0.5716, 0.6899, 0.4485], ["Zr", 0.1702, 0.3659, 0.6419], ["Zr", 0.6594, 0.5779, 0.4153], ["O", 0.0684, 0.1653, 0.6413], ["O", 0.9634, 0.0874, 0.3648], ["Zr", 0.0774, 0.2528, 0.5046], ["Zr", 0.6237, 0.2259, 0.6368], ["Zr", 0.3375, 0.9824, 0.6734], ["O", 0.8474, 0.9372, 0.4541], ["O", 0.1911, 0.7261, 0.3846], ["Zr", 0.721, 0.7949, 0.7728], ["O", 0.4268, 0.5289, 0.5414], ["O", 0.651, 0.0334, 0.5097], ["O", 0.0623, 0.8694, 0.7583], ["O", 0.2114, 0.3678, 0.4536], ["Zr", 0.2383, 0.9071, 0.8155], ["Zr", 0.8366, 0.3747, 0.8528], ["O", 0.0041, 0.3526, 0.5411], ["O", 0.938, 0.4163, 0.3762], ["O", 0.3286, 0.9522, 0.4102], ["O", 0.9897, 0.3369, 0.6501], ["O", 0.1966, 0.4936, 0.8284], ["Zr", 0.4487, 0.5614, 0.7238], ["Zr", 0.1617, 0.346, 0.7858], ["O", 0.6091, 0.3877, 0.6011], ["O", 0.3198, 0.2986, 0.3195], ["O", 0.7032, 0.4234, 0.8435], ["O", 0.8318, 0.5462, 0.4195], ["O", 0.6867, 0.2341, 0.7132], ["O", 0.7823, 0.7346, 0.3765], ["Zr", 0.656, 0.8794, 0.4649], ["O", 0.8334, 0.4101, 0.5327], ["O", 0.1974, 0.8845, 0.4986], ["O", 0.8011, 0.2386, 0.9069], ["Zr", 0.2593, 0.7749, 0.4619], ["O", 0.2057, 0.0642, 0.6683], ["O", 0.3944, 0.2718, 0.5601], ["O", 0.4746, 0.9819, 0.7316], ["O", 0.7191, 0.847, 0.5384], ["O", 0.0579, 0.9592, 0.3219], ["O", 0.0734, 0.9073, 0.4223], ["O", 0.1786, 0.5457, 0.6145], ["O", 0.411, 0.0222, 0.8389], ["O", 0.8109, 0.4129, 0.64], ["O", 0.1814, 0.7319, 0.7672], ["O", 0.0082, 0.7176, 0.3336], ["O", 0.9167, 0.1038, 0.5487], ["Zr", 0.2158, 0.6463, 0.7049], ["Zr", 0.8105, 0.1026, 0.7883], ["O", 0.6011, 0.1902, 0.5556], ["O", 0.3169, 0.3067, 0.6537], ["O", 0.3325, 0.8022, 0.6653], ["O", 0.4488, 0.8786, 0.4756], ["Zr", 0.8744, 0.1071, 0.6351], ["O", 0.9879, 0.4837, 0.8967], ["O", 0.1397, 0.8298, 0.6588], ["Zr", 0.3419, 0.2263, 0.726], ["Zr", 0.2168, 0.1493, 0.5949], ["Zr", 0.6798, 0.7915, 0.6154], ["O", 0.8072, 0.6875, 0.778], ["O", 0.6291, 0.4296, 0.3626], ["Zr", 0.9639, 0.6723, 0.7463], ["O", 0.0006, 0.6343, 0.573], ["O", 0.8417, 0.9515, 0.821], ["Hf", 0.4689, 0.4416, 0.6051], ["O", 0.6326, 0.9735, 0.4043], ["Hf", 0.0076, 0.5952, 0.3914], ["O", 0.6891, 0.1591, 0.8159], ["O", 0.1317, 0.1028, 0.5072], ["Zr", 0.4325, 0.2947, 0.3736], ["O", 0.0732, 0.9443, 0.584], ["O", 0.7563, 0.2049, 0.3504], ["Zr", 0.8763, 0.3519, 0.7116], ["O", 0.8635, 0.1655, 0.7139], ["O", 0.5051, 0.7817, 0.6024], ["O", 0.2539, 0.107, 0.3787], ["O", 0.2851, 0.9401, 0.2874], ["O", 0.2, 0.7775, 0.8719], ["Zr", 0.6489, 0.4849, 0.7827], ["Zr", 0.8735, 0.5832, 0.5034], ["Zr", 0.5311, 0.0522, 0.4251], ["Zr", 0.0209, 0.0147, 0.7924], ["O", 0.9122, 0.2201, 0.4544], ["O", 0.5627, 0.4791, 0.6933], ["Zr", 0.7937, 0.2176, 0.5212], ["O", 0.4035, 0.2537, 0.4546], ["Zr", 0.9728, 0.4595, 0.5938], ["O", 0.8869, 0.7079, 0.6706], ["O", 0.4668, 0.4718, 0.4047], ["Zr", 0.2539, 0.0568, 0.4585], ["Zr", 0.5319, 0.8756, 0.6925], ["Zr", 0.015, 0.9068, 0.6693], ["O", 0.1307, 0.9823, 0.8514], ["O", 0.9107, 0.942, 0.7249], ["O", 0.6339, 0.7703, 0.8567], ["O", 0.6175, 0.7383, 0.698], ["O", 0.3185, 0.0503, 0.7512], ["O", 0.5055, 0.2901, 0.7732], ["O", 0.4353, 0.0877, 0.4921], ["Zr", 0.918, 0.2289, 0.3752], ["Zr", 0.1834, 0.9012, 0.3503], ["Hf", 0.5413, 0.2923, 0.5131], ["O", 0.293, 0.7818, 0.5557], ["O", 0.7834, 0.1952, 0.6028], ["O", 0.873, 0.9126, 0.6178], ["O", 0.9571, 0.5724, 0.8099], ["Zr", 0.9166, 0.9274, 0.5324], ["O", 0.318, 0.002, 0.5895], ["O", 0.6491, 0.612, 0.6075], ["O", 0.7018, 0.9586, 0.6504], ["Zr", 0.1479, 0.8213, 0.5765], ["H", 0.1822, 0.2293, 0.2279], ["H", 0.1523, 0.3911, 0.3233], ["H", 0.3273, 0.9625, 0.2534], ["H", 0.9374, 0.7167, 0.3165], ["H", 0.5496, 0.7005, 0.8619], ["H", 0.7226, 0.1619, 0.9011], ["H", 0.1425, 0.0071, 0.8889], ["H", 0.6473, 0.8408, 0.8784]]}, "definitions": "The barrier for holes is the channel's valence edge less the insulator's, and that for electrons is the insulator's conduction edge less the channel's. By our own rule, the glass's valence edge passes over one filled level for every 20 anions, which in oxides usually puts it 0.2 to 0.7 eV under the highest, and with nitrogen can put it further. Its conduction edge passes over up to as many empty levels that are spread over fewer than ten atoms.", "run_times": ["r²SCAN and HSE06 on the channel in our DFT code, 2 runs (3 to 12 atoms): 17 to 235 s each on 16 vCPUs (AMD EPYC, Intel Xeon).", "melt, quench and vibrations of the glass with PET-MAD, 6 runs (99 atoms): 2,124 to 2,845 s each on 4 vCPUs (AMD EPYC).", "r²SCAN relaxation of the glass in our DFT code, 6 runs (99 atoms): 138 to 307 s each on 16 vCPUs (AMD EPYC).", "levels of the glass in our DFT code, once with HSE06 and twice with dielectric-dependent PBE0, 6 runs (99 atoms): 221 to 571 s each on 16 vCPUs (AMD EPYC, Intel Xeon).", "melt and quench of the film with PET-MAD, 16 runs (150 atoms): 2,402 to 4,695 s each on 4 vCPUs (AMD EPYC).", "relaxation of the sheet on the film with PET-MAD and D3, 16 runs (186 atoms): 472 to 1,298 s each on 4 vCPUs (AMD EPYC).", "r²SCAN+rVV10 relaxation of the stack in our DFT code, 16 runs (186 atoms): 109 to 322 s each on 16 vCPUs (AMD EPYC, Intel Xeon)."]}